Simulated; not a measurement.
{"molecule": "YH(OMe)2", "what": "How hydridodimethoxoyttrium ionises, takes up an electron and breaks into ions, in the gas", "formula": "C2H7O2Y", "ligands": {"OMe": "methoxo"}, "about": "Each species is calculated as one molecule in vacuum, in its lowest form found. Molecules are chosen to fill series, and some have never been made.", "series": ["The ions of MH(OMe)2, in the gas", "The ions of YHX2, in the gas", "The ions of YH₃₋ₙ(OMe)ₙ, in the gas", "Ions by the loss of H from MH(OMe)2, in the gas", "Ions by the loss of H from YHX2, in the gas", "Ions by the loss of OMe from MH(OMe)2, in the gas", "Ions by the loss of X from YHX2, in the gas"], "method": {"program": "PySCF 2.15.1, with density fitting. Our own code converges most of its orbitals, by direct minimisation, moves the atoms, and does some of its sums in a faster order.", "structures": "Relaxed in ωB97X-D3(BJ) and def2-TZVP (def2-SVP on C and H past 12 atoms), with core potentials beyond Kr, and with diffuse s and p functions for an anion. Differences of its forces gave the harmonic vibrations. Hirshfeld's charges and spins rest on spherical, spin-restricted Hartree–Fock atoms in their ground configurations, with fractional fillings.", "search": "A neutral's shapes, conformers and spins were searched with the learned potential OrbMol-v2, and then with DFT. Each ion was relaxed in its likely spins, first in def2-SVP, from the neutral's structure, from forms that the potential proposed and, with up to 8 atoms, from stretched and bent ones. It's the lowest form that any start reached, even if its bonds changed. Other isomers weren't searched for, and may lie lower.", "energies": "Differences of single points on those structures, with all electrons and scalar relativity (X2C), in x2c-TZVPPall with diffuse s, p and d functions (on H, x2c-TZVPall with a diffuse s). Each electronic state is the lowest found in ωB97X-D3(BJ), and the other methods start from it. Open shells are unrestricted, and so is a singlet where that was found to lower it. The main method is ωB97M-V, whose VV10 term is added after convergence, and B2GP-PLYP is a double hybrid. Each species has the spin that is lowest in ωB97M-V, unless all three other functionals put another lower. PBE0, and r²SCAN more so, tend to spread a hole or an extra electron too widely, which makes such ions too stable. An anion counts only if it holds its electron, in ωB97M-V and at its own structure, since the energy of one that doesn't depends on the basis.", "CCSD(T)": "On BHandHLYP's determinant of the same state, in x2c-QZVPPall with diffuse s to f functions (on H, x2c-TZVPPall with diffuse s and p). The empty orbitals are cut to the natural ones with fillings over about 10⁻⁴, and MP2 adds the rest. The valence is correlated, with the outer core of groups 1 to 12 and the filled d shell of groups 13 and 14. It isn't extrapolated to a complete basis.", "shared_terms": "Every method's value includes the same spin–orbit shift, from two-component X2C with Boettger's screening, in a split-valence basis, with 30% exact and 70% non-collinear Slater exchange, whose spin part is scaled where a transition metal's spin would otherwise change. In tests that scaling itself lowered a state by up to 0.14 eV (2% of an ionisation energy), and which states had it isn't recorded. The shift can also miss much of a degenerate level's lowering, which matters most in small radicals of heavy metals. Adiabatic values and thresholds are for 0 K, with the same unscaled zero-point energies. Vertical ones have none. An affinity is positive where the anion lies below the neutral.", "neutrals_whose_search_was_refined_in_PBE0-D3(BJ)_in_dft": ["YH(OMe)2", "Y(OMe)2", "OCH3"]}, "checks_against_measurements": ["On 24 measured vertical ionisation energies of transition metals' compounds (d⁰ and d¹⁰ halides and oxides, metallocenes and two carbonyls), ωB97M-V is off by a mean of 0.22 eV (2.3%), which passes the limit of 5% that was set beforehand, as do its trends. It had no case like this one, so this counts as unchecked.", "On 23 measured adiabatic ionisation energies of transition metals' compounds (small oxides, carbonyls, Cp compounds and three monofluorides), ωB97M-V is off by a mean of 0.22 eV (2.9%), which passes the limit of 5% that was set beforehand, as do its trends. It had no case like this one, so this counts as unchecked.", "On 36 measured adiabatic electron affinities of transition metals' compounds (mostly oxides and carbonyls, with only two halides), ωB97M-V is off by a mean of 0.20 eV (9.8%), which passes the limit of 12% that was set beforehand, as do its trends. It had no case like this one, so this counts as unchecked.", "On 14 measured vertical detachment energies (two thirds of them of metal halides' closed-shell anions), ωB97M-V is off by a mean of 0.13 eV (2.7%), but that is too few to judge. It gave no value for 1 more. Its mean signed error is -2.0%, and its largest is 0.22 eV. Its differences between related molecules are 17% off, and 5 of the 5 that are clearly not zero have the right sign. The other methods' mean errors are PBE0-D3(BJ) 11.1% on 14, r²SCAN-D4 15.0% on 14, B2GP-PLYP-D3(BJ) 5.4% on 14, CCSD(T) 1.2% on 14.", "On 16 measured thresholds of dissociative ionisation (of halomethanes, three hydrides and three carbonyls), ωB97M-V is off by a mean of 0.25 eV (2.1%), which passes the limit of 3% that was set beforehand, as do its trends. It had no case like this one, so this counts as unchecked.", "Vertical affinities and the other thresholds have no check of their own."], "check_of_the_search": "120 of these molecules, of up to 25 atoms, were drawn at random and calculated again from other starts, with twice the search. Of 63 main-group ones, 59 kept their ionisation energies and adiabatic affinity within 0.05 eV (about 0.5% of an ionisation energy), and in 1 a value changed by over 0.2 eV or only one search found the ion. Of 57 with a transition metal, 54 kept their ionisation energies and adiabatic affinity within 0.05 eV (about 0.5% of an ionisation energy), and in none a value changed by over 0.2 eV or only one search found the ion.", "check_in_a_second_code": "Psi4 1.11 repeated ωB97M-V's single points for 56 small molecules drawn at random, from its own first guess and with no search for the electronic state. Of 99 adiabatic ionisation energies and affinities, 88 agree within 0.02 eV (about 0.2% of an ionisation energy, or 1% of an affinity), and 9 differ by over 0.1 eV. In 8 of those Psi4's total energies are the higher, as they would be if it stopped in a higher state. The median difference is 0.3 meV. ", "ionisation": {"vertical_ionisation_energy": {"eV": {"ωB97M-V": 9.04, "PBE0-D3(BJ)": 8.59, "r²SCAN-D4": 8.26, "B2GP-PLYP-D3(BJ)": 8.76, "CCSD(T)": 8.89}, "agreement": "They agree on its sign, and span 0.78 eV (9% of ωB97M-V's).", "of_which_eV": {"spin–orbit": 0.0}}, "adiabatic_ionisation_energy": {"the_ion_is": "rearranged", "eV": {"ωB97M-V": 7.41, "PBE0-D3(BJ)": 7.22, "r²SCAN-D4": 7.24, "B2GP-PLYP-D3(BJ)": 7.26, "CCSD(T)": 7.37}, "agreement": "They agree on its sign, and span 0.19 eV (3% of ωB97M-V's).", "of_which_eV": {"zero-point": 0.24, "spin–orbit": 0.0}}, "the_ion's_relaxation_from_the_neutral's_structure_in_ωB97M-V_eV": -1.87, "the_orbital_that_is_emptied_in_ωB97M-V": {"percent_on": {"H 1s": 68, "Y 5s": 11, "O 2p": 10, "Y 4d": 6, "beyond the free atoms' filled and partly filled shells": 4}, "rms_radius_Å": 1.7, "without_that_electron_it_is_a": "doublet"}, "notes": ["YH(OMe)2⁺ has 1 new O–H contact at a bonding distance (0.97 Å).", "A spectrum is unlikely to show the adiabatic value, since that form is so unlike the neutral, and a barrier may lie between them.", "In the search's def2-SVP, the lowest form with the neutral's bonds is a doublet 1.2 eV higher, which may not be a minimum."]}, "attachment": {"vertical_electron_affinity": {"eV": {"ωB97M-V": 0.15, "PBE0-D3(BJ)": 0.38, "r²SCAN-D4": 0.44, "B2GP-PLYP-D3(BJ)": 0.25, "CCSD(T)": 0.26}, "agreement": "They agree on its sign, and span 0.29 eV (193% of ωB97M-V's).", "of_which_eV": {"spin–orbit": 0.0}}, "adiabatic_electron_affinity": {"eV": {"ωB97M-V": 0.41, "PBE0-D3(BJ)": 0.61, "r²SCAN-D4": 0.65, "B2GP-PLYP-D3(BJ)": 0.52, "CCSD(T)": 0.57}, "agreement": "They agree on its sign, and span 0.24 eV (59% of ωB97M-V's).", "of_which_eV": {"zero-point": 0.03, "spin–orbit": 0.0}}, "anion's_vertical_detachment_energy": {"eV": {"ωB97M-V": 0.57, "PBE0-D3(BJ)": 0.74, "r²SCAN-D4": 0.74, "B2GP-PLYP-D3(BJ)": 0.68, "CCSD(T)": 0.74}, "agreement": "They agree on its sign, and span 0.17 eV (30% of ωB97M-V's).", "of_which_eV": {"spin–orbit": 0.0}}, "the_ion's_relaxation_from_the_neutral's_structure_in_ωB97M-V_eV": -0.22, "the_extra_electron's_orbital_in_the_relaxed_anion_in_ωB97M-V": {"percent_on": {"Y 5s": 37, "Y 4d": 20, "beyond the free atoms' filled and partly filled shells": 38}, "rms_radius_Å": 2.8, "without_that_electron_it_is_a": "singlet"}}, "breaking": {"a_threshold_is": "The least energy that an electron has to bring, for two parts at rest in their lowest forms. An ion can appear later than that, since no barrier or rate of breaking is calculated, and attachment happens only at the molecule's resonances, which aren't calculated either. A negative threshold means that the step gives out energy. To break a bond into neutrals or an ion pair, an electron usually has to excite the molecule first, which can take several eV more than the energy given. Only the breaks that are listed were calculated, and another, such as one within a ligand or the loss of H2 or HX, may need less.", "breaks": [{"parts": [{"species": "Y(OMe)2", "name": "dimethoxoyttrium", "spins": {"Y(OMe)2": "doublet", "Y(OMe)2⁺": "singlet", "Y(OMe)2⁻": "singlet"}, "in_ωB97M-V_eV": {"adiabatic ionisation energy": 5.41, "adiabatic electron affinity": 0.8}}, {"species": "H", "name": "hydrogen atom", "spins": {"H": "doublet", "H⁺": "singlet", "H⁻": "singlet"}, "in_ωB97M-V_eV": {"adiabatic ionisation energy": 13.45, "adiabatic electron affinity": 0.76}}], "thresholds": [{"bond dissociation energy at 0 K": "YH(OMe)2 → Y(OMe)2 + H", "eV": {"ωB97M-V": 3.03, "PBE0-D3(BJ)": 2.75, "r²SCAN-D4": 2.8, "B2GP-PLYP-D3(BJ)": 2.8, "CCSD(T)": 2.93}, "agreement": "They agree on its sign, and span 0.28 eV (9% of ωB97M-V's).", "of_which_eV": {"zero-point": -0.12, "spin–orbit": 0.0}}, {"dissociative ionisation": "e⁻ + YH(OMe)2 → Y(OMe)2⁺ + H + 2 e⁻", "eV": {"ωB97M-V": 8.44, "PBE0-D3(BJ)": 8.22, "r²SCAN-D4": 8.22, "B2GP-PLYP-D3(BJ)": 8.27, "CCSD(T)": 8.43}, "agreement": "They agree on its sign, and span 0.22 eV (3% of ωB97M-V's).", "of_which_eV": {"zero-point": -0.08, "spin–orbit": 0.0}, "dissociation_energy_of_YH(OMe)2⁺_into_these_in_ωB97M-V_eV": 1.03}, {"dissociative ionisation": "e⁻ + YH(OMe)2 → Y(OMe)2 + H⁺ + 2 e⁻", "eV": {"ωB97M-V": 16.49, "PBE0-D3(BJ)": 16.39, "r²SCAN-D4": 16.41, "B2GP-PLYP-D3(BJ)": 16.38, "CCSD(T)": 16.53}, "agreement": "They agree on its sign, and span 0.15 eV (1% of ωB97M-V's).", "of_which_eV": {"zero-point": -0.12, "spin–orbit": 0.0}, "dissociation_energy_of_YH(OMe)2⁺_into_these_in_ωB97M-V_eV": 9.08}, {"dissociative attachment": "e⁻ + YH(OMe)2 → Y(OMe)2⁻ + H", "eV": {"ωB97M-V": 2.23, "PBE0-D3(BJ)": 2.05, "r²SCAN-D4": 2.18, "B2GP-PLYP-D3(BJ)": 2.05, "CCSD(T)": 1.99}, "agreement": "They agree on its sign, and span 0.24 eV (11% of ωB97M-V's).", "of_which_eV": {"zero-point": -0.16, "spin–orbit": 0.0}, "dissociation_energy_of_YH(OMe)2⁻_into_these_in_ωB97M-V_eV": 2.64}, {"dissociative attachment": "e⁻ + YH(OMe)2 → Y(OMe)2 + H⁻", "eV": {"ωB97M-V": 2.27, "PBE0-D3(BJ)": 2.17, "r²SCAN-D4": 2.12, "B2GP-PLYP-D3(BJ)": 2.29, "CCSD(T)": 2.2}, "agreement": "They agree on its sign, and span 0.17 eV (7% of ωB97M-V's).", "of_which_eV": {"zero-point": -0.12, "spin–orbit": 0.0}, "dissociation_energy_of_YH(OMe)2⁻_into_these_in_ωB97M-V_eV": 2.68}, {"ion pair": "e⁻ + YH(OMe)2 → Y(OMe)2⁺ + H⁻ + e⁻", "eV": {"ωB97M-V": 7.68, "PBE0-D3(BJ)": 7.64, "r²SCAN-D4": 7.54, "B2GP-PLYP-D3(BJ)": 7.76, "CCSD(T)": 7.71}, "agreement": "They agree on its sign, and span 0.22 eV (3% of ωB97M-V's).", "of_which_eV": {"zero-point": -0.08, "spin–orbit": 0.0}}]}, {"parts": [{"species": "YH(OMe)", "name": "hydrido(methoxo)yttrium", "spins": {"YH(OMe)": "doublet", "YH(OMe)⁺": "singlet", "YH(OMe)⁻": "singlet"}, "in_ωB97M-V_eV": {"adiabatic ionisation energy": 5.67, "adiabatic electron affinity": 0.78}}, {"species": "OCH3", "name": "methoxy radical", "spins": {"OCH3": "doublet", "OCH3⁺": "singlet", "OCH3⁻": "singlet"}, "in_ωB97M-V_eV": {"adiabatic ionisation energy, to OCH3⁺ (rearranged)": 7.17, "adiabatic electron affinity": 1.46}, "notes": ["OCH3⁺ has 1 stretched or broken C–H bond (1.89 Å) and 1 new O–H contact at a bonding distance (0.98 Å).", "In the search's def2-SVP, the lowest form with the neutral's bonds is a triplet 3.5 eV higher, which may not be a minimum."]}], "thresholds": [{"bond dissociation energy at 0 K": "YH(OMe)2 → YH(OMe) + OCH3", "eV": {"ωB97M-V": 4.96, "PBE0-D3(BJ)": 4.69, "r²SCAN-D4": 4.68, "B2GP-PLYP-D3(BJ)": 4.96, "CCSD(T)": 5.04}, "agreement": "They agree on its sign, and span 0.36 eV (7% of ωB97M-V's).", "of_which_eV": {"zero-point": -0.13, "spin–orbit": 0.0}}, {"dissociative ionisation": "e⁻ + YH(OMe)2 → YH(OMe)⁺ + OCH3 + 2 e⁻", "eV": {"ωB97M-V": 10.63, "PBE0-D3(BJ)": 10.43, "r²SCAN-D4": 10.4, "B2GP-PLYP-D3(BJ)": 10.69, "CCSD(T)": 10.79}, "agreement": "They agree on its sign, and span 0.39 eV (4% of ωB97M-V's).", "of_which_eV": {"zero-point": -0.1, "spin–orbit": 0.0}, "dissociation_energy_of_YH(OMe)2⁺_into_these_in_ωB97M-V_eV": 3.22}, {"dissociative ionisation": "e⁻ + YH(OMe)2 → YH(OMe) + OCH3⁺ (rearranged) + 2 e⁻", "eV": {"ωB97M-V": 12.13, "PBE0-D3(BJ)": 12.06, "r²SCAN-D4": 12.13, "B2GP-PLYP-D3(BJ)": 12.14, "CCSD(T)": 12.18}, "agreement": "They agree on its sign, and span 0.12 eV (1% of ωB97M-V's).", "of_which_eV": {"zero-point": -0.02, "spin–orbit": 0.0}, "dissociation_energy_of_YH(OMe)2⁺_into_these_in_ωB97M-V_eV": 4.72}, {"dissociative attachment": "e⁻ + YH(OMe)2 → YH(OMe)⁻ + OCH3", "eV": {"ωB97M-V": 4.18, "PBE0-D3(BJ)": 3.98, "r²SCAN-D4": 3.95, "B2GP-PLYP-D3(BJ)": 4.2, "CCSD(T)": 4.05}, "agreement": "They agree on its sign, and span 0.25 eV (6% of ωB97M-V's).", "of_which_eV": {"zero-point": -0.16, "spin–orbit": 0.0}, "dissociation_energy_of_YH(OMe)2⁻_into_these_in_ωB97M-V_eV": 4.59}, {"dissociative attachment": "e⁻ + YH(OMe)2 → YH(OMe) + OCH3⁻", "eV": {"ωB97M-V": 3.49, "PBE0-D3(BJ)": 3.32, "r²SCAN-D4": 3.3, "B2GP-PLYP-D3(BJ)": 3.46, "CCSD(T)": 3.5}, "agreement": "They agree on its sign, and span 0.20 eV (6% of ωB97M-V's).", "of_which_eV": {"zero-point": -0.16, "spin–orbit": 0.0}, "dissociation_energy_of_YH(OMe)2⁻_into_these_in_ωB97M-V_eV": 3.9}, {"ion pair": "e⁻ + YH(OMe)2 → YH(OMe)⁺ + OCH3⁻ + e⁻", "eV": {"ωB97M-V": 9.17, "PBE0-D3(BJ)": 9.06, "r²SCAN-D4": 9.01, "B2GP-PLYP-D3(BJ)": 9.19, "CCSD(T)": 9.25}, "agreement": "They agree on its sign, and span 0.24 eV (3% of ωB97M-V's).", "of_which_eV": {"zero-point": -0.12, "spin–orbit": 0.0}}]}], "notes": ["In ωB97M-V the lowest dissociative ionisation here is e⁻ + YH(OMe)2 → Y(OMe)2⁺ + H + 2 e⁻, at 8.44 eV. It's the lowest in the other methods too.", "In ωB97M-V the lowest dissociative attachment here is e⁻ + YH(OMe)2 → Y(OMe)2⁻ + H, at 2.23 eV. Another is lower in r²SCAN-D4."]}, "structures": [{"species": "YH(OMe)2", "spin": "singlet", "in_ωB97X-D3(BJ)": {"parts": [{"part": "Y", "count": 1, "Hirshfeld_charge_e": 0.92}, {"part": "H", "count": 1, "distances_Å": {"Y–H": 2.036}, "Hirshfeld_charge_e": -0.28}, {"part": "OMe", "count": 2, "distances_Å": {"Y–O": 2.017}, "Hirshfeld_charge_e": -0.32}], "angles_degrees": {"H–Y–O": [119], "O–Y–O": [123]}, "zero_point_energy_eV": 2.359, "atoms_Å": "Y 0.000 0.000 0.000; H -1.245 -1.455 -0.690; C 0.889 0.110 3.290; O 0.487 0.010 1.957; H 1.963 0.327 3.363; H 0.695 -0.825 3.829; H 0.349 0.914 3.804; C 1.222 2.398 -2.093; O 0.687 1.384 -1.297; H 1.977 2.976 -1.545; H 1.697 1.982 -2.989; H 0.437 3.092 -2.421"}}, {"species": "YH(OMe)2⁺", "spin": "doublet", "⟨S²⟩_in_ωB97M-V": 0.75, "starts_relaxed": {"by the learned potential": 26, "by DFT": 4}, "in_ωB97X-D3(BJ)": {"parts": [{"part": "Y", "count": 1, "Hirshfeld_charge_e": 0.86, "Hirshfeld_spin": 0.96}, {"part": "H", "count": 1, "distances_Å": {"Y–H": 2.981}, "Hirshfeld_charge_e": 0.23, "Hirshfeld_spin": 0.01}, {"part": "OMe", "count": 1, "distances_Å": {"Y–O": 1.926}, "Hirshfeld_charge_e": -0.19, "Hirshfeld_spin": 0.01}, {"part": "OMe", "count": 1, "distances_Å": {"Y–O": 2.305}, "Hirshfeld_charge_e": 0.09, "Hirshfeld_spin": 0.02}], "angles_degrees": {"H–Y–O": [15, 117], "O–Y–O": [102]}, "zero_point_energy_eV": 2.596, "atoms_Å": "Y 0.000 0.000 0.000; H -0.552 -1.827 2.291; C 1.588 -1.271 -2.656; O 0.913 -0.758 -1.516; H 1.004 -2.084 -3.092; H 1.711 -0.480 -3.398; H 2.572 -1.644 -2.362; C 0.351 -3.160 1.105; O -0.152 -1.816 1.412; H 1.105 -3.433 1.842; H -0.482 -3.861 1.108; H 0.795 -3.102 0.113"}}, {"species": "YH(OMe)2⁻", "spin": "doublet", "⟨S²⟩_in_ωB97M-V": 0.75, "starts_relaxed": {"by the learned potential": 26, "by DFT": 2}, "in_ωB97X-D3(BJ)": {"parts": [{"part": "Y", "count": 1, "Hirshfeld_charge_e": 0.13, "Hirshfeld_spin": 0.93}, {"part": "H", "count": 1, "distances_Å": {"Y–H": 2.07}, "Hirshfeld_charge_e": -0.31, "Hirshfeld_spin": 0.02}, {"part": "OMe", "count": 2, "distances_Å": {"Y–O": 2.049}, "Hirshfeld_charge_e": -0.41, "Hirshfeld_spin": 0.03}], "angles_degrees": {"H–Y–O": [108], "O–Y–O": [112]}, "zero_point_energy_eV": 2.324, "atoms_Å": "Y 0.000 0.000 0.000; H 2.049 -0.238 -0.177; C -1.545 -1.806 -2.461; O -0.892 -1.173 -1.424; H -2.169 -1.107 -3.043; H -0.835 -2.270 -3.165; H -2.210 -2.605 -2.095; C -0.796 3.270 -0.620; O -0.424 1.985 -0.283; H 0.074 3.881 -0.912; H -1.287 3.785 0.221; H -1.502 3.285 -1.467"}}], "run_times": ["ωB97X-D3(BJ) relaxations of a neutral species, with its vibrations, and its single points in four functionals and with spin–orbit coupling, and its ions at that structure, its Hartree–Fock orbitals and its dipole in small fields, in PySCF, 2 runs (11 to 12 atoms): 572 to 601 s each on 8 vCPUs (AMD EPYC, Intel Xeon).", "CCSD(T) in a quadruple-zeta basis, in PySCF, 12 runs (11 to 12 atoms): 139 to 1,556 s each on 16 vCPUs (AMD EPYC, Intel Xeon).", "search over the ions' shapes, conformers and spins, with the learned potential OrbMol-v2, 4 runs (5 to 12 atoms): 34 to 53 s each on 4 vCPUs (AMD EPYC).", "ωB97X-D3(BJ) relaxations of a cation, with its vibrations, and its single points in four functionals and with spin–orbit coupling, in PySCF, 2 runs (11 to 12 atoms): 397 to 664 s each on 8 vCPUs (AMD EPYC).", "ωB97X-D3(BJ) relaxations of an anion, with its vibrations, and its single points in four functionals and with spin–orbit coupling, in PySCF, 2 runs (11 to 12 atoms): 590 to 673 s each on 8 vCPUs (AMD EPYC, Intel Xeon).", "ωB97X-D3(BJ) relaxations of a neutral species, with its vibrations, and its single points in four functionals and with spin–orbit coupling, and its ions at that structure, its Hartree–Fock orbitals and its dipole in small fields, in PySCF, 3 runs (1 to 7 atoms): 6 to 769 s each on 4 vCPUs (AMD EPYC).", "CCSD(T) in a quadruple-zeta basis, in PySCF, 6 runs (1 to 5 atoms): 4 to 30 s each on 4 vCPUs (AMD EPYC).", "ωB97X-D3(BJ) relaxations of a cation, with its vibrations, and its single points in four functionals and with spin–orbit coupling, in PySCF, 3 runs (1 to 7 atoms): 4 to 201 s each on 4 vCPUs (AMD EPYC).", "ωB97X-D3(BJ) relaxations of an anion, with its vibrations, and its single points in four functionals and with spin–orbit coupling, in PySCF, 3 runs (1 to 7 atoms): 4 to 470 s each on 4 vCPUs (AMD EPYC).", "search over shapes, conformers and spins, with the learned potential OrbMol-v2 (7 atoms): 24 s on 4 vCPUs (AMD EPYC).", "CCSD(T) in a quadruple-zeta basis, in PySCF, 3 runs (7 atoms): 46 to 229 s each on 8 vCPUs (AMD EPYC)."]}